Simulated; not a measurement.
{"formula": "Mg3ZnO4", "space_group": "Cm", "property": "dielectric response", "method": {"name": "r²SCAN perturbation theory, at 0 K", "program": "dft", "known_error": "In our tests against measurements, in r²SCAN, electronic permittivities of main-group and closed-shell compounds were typically 4% too high (65 crystals), and static ones under 20 were 4% off (85, mostly measured at room temperature)."}, "notes": ["The indices and the reflectance, at normal incidence, hold well below the gap and above the vibrations, and the polarisability is by Clausius and Mossotti's relation. A single permittivity is a mean over directions, and the single index and the reflectance follow from the mean electronic permittivity. The principal indices are listed lowest first, and the birefringence is their spread.", "Tensors have x along a and y in the plane of a and b, and a Born tensor is that of the atom at its site's listed position, with a row for each direction of the field. An element's sites are numbered in the structure's order.", "The listed frequencies are harmonic, at Γ and transverse, with each degenerate set given once. Stability away from Γ wasn't calculated.", "The static permittivity is for a cell that keeps its shape, so it leaves out any part from a piezoelectric strain.", "The remaining notes are on the crystal's structure and ground state.", "The gap in r²SCAN is typically 20 to 30% too narrow, by our tests."], "caution": "The crystal's structure or ground state is in some doubt; see the notes after the results.", "values": {"static_permittivity": 6.41, "electronic_permittivity": 3.09, "ionic_permittivity": 3.31, "refractive_index": 1.76, "principal_refractive_indices": [1.747, 1.758, 1.77], "birefringence": 0.023, "reflectance_below_the_gap": 0.076, "electronic_polarisability_Å3_per_formula_unit": 9.26, "static_permittivity_tensor": [[6.87, 0, 0.56], [0, 6.09, 0], [0.56, 0, 6.25]], "electronic_permittivity_tensor": [[3.11, 0, 0.04], [0, 3.09, 0], [0.04, 0, 3.08]], "born_charges_e": [{"site": "Mg1", "mean": 1.85, "tensor": [[1.83, 0, 0.12], [0, 1.81, 0], [0.12, 0, 1.91]]}, {"site": "Mg2", "mean": 1.88, "tensor": [[1.94, 0, -0.05], [0, 1.79, 0], [-0.04, 0, 1.91]]}, {"site": "Mg3", "mean": 1.86, "tensor": [[2.02, 0, 0.02], [0, 1.8, 0], [0.02, 0, 1.77]]}, {"site": "Zn", "mean": 1.96, "tensor": [[1.87, 0, 0.05], [0, 2.07, 0], [0.04, 0, 1.92]]}, {"site": "O1", "mean": -1.82, "tensor": [[-1.87, 0, -0.05], [0, -1.8, 0], [-0.01, 0, -1.79]]}, {"site": "O2", "mean": -1.96, "tensor": [[-1.92, 0, 0.08], [0, -2.21, 0], [0.06, 0, -1.75]]}, {"site": "O3", "mean": -1.88, "tensor": [[-2.05, 0, -0.17], [0, -1.73, 0], [-0.21, 0, -1.86]]}, {"site": "O4", "mean": -1.89, "tensor": [[-1.83, 0, -0.01], [0, -1.73, 0], [0.01, 0, -2.11]]}], "infrared_active_frequencies_cm-1": [137, 149, 155, 166, 197, 223, 358, 372, 420, 445, 473, 491, 506, 515, 532, 536, 539, 540, 542, 553, 555], "permittivity_that_each_adds": [0.02, 0.02, 0.0, 0.0, 0.01, 0.0, 0.35, 0.15, 0.42, 0.74, 0.05, 0.35, 0.17, 0.06, 0.2, 0.4, 0.01, 0.01, 0.34, 0.0, 0.01], "other_optical_frequencies_cm-1": [], "highest_polar_longitudinal_frequency_cm-1": 702}, "structure": {"cell": {"a": 11.656, "b": 3.274, "c": 5.655, "beta": 119}, "sites": [["Mg", "2a", 0, 0, 0], ["Mg", "2a", 0.2488, 0, 0.915], ["Mg", "2a", 0.498, 0, 0.5028], ["Zn", "2a", 0.7461, 0, 0.4172], ["O", "2a", 0.0554, 0, 0.723], ["O", "2a", 0.3032, 0, 0.3046], ["O", "2a", 0.5503, 0, 0.2197], ["O", "2a", 0.8053, 0, 0.8086]], "relaxed_in": "r²SCAN", "starting_structure": "an ordered model of a disordered alloy, made by putting other elements into a structure from the Materials Project or the Crystallography Open Database and relaxing it with the learned potential PET-OMat"}, "ground_state": {"method": "r²SCAN", "program": "dft", "energy_above_hull_meV_per_atom": 82, "magnetic_order": "none"}, "notes_on_the_results": {"notes": ["Of the 3.31 that the ions add to the mean permittivity, 0.74 comes from the vibration at 445 cm⁻¹ (kinetic energy 64% Mg and 36% O), 0.42 from that at 420 cm⁻¹ (87% O and 12% Zn) and 0.40 from that at 536 cm⁻¹ (62% O and 38% Mg). The lowest vibration that adds 0.1 or more is at 358 cm⁻¹ (46% O, 29% Mg and 26% Zn), and adds 0.35. The polar vibrations' mean frequency, weighted by what each adds and taken over inverse squares, is 453 cm⁻¹. That leaves out those under 358 cm⁻¹, which together add only 0.05.", "The lowest optical vibration's kinetic energy is 53% Zn, 26% Mg and 21% O, and the highest one's 96% O.", "The remaining notes are on the crystal's structure and ground state.", "Another structure of this formula, one from the Materials Project in space group Pm-3m, lies 60 meV per atom below the crystal."]}, "run_times": {"this_property": ["r²SCAN DFPT Γ-point phonons, permittivity and Born charges with their ground state (8 atoms, 96 k-points, further k-points of its own for the field's response): 18 s on 16 vCPUs (Intel Xeon)."]}}